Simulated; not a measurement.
{"formula": "CoRhAs", "space_group": "Pnma", "property": "surface energy and work function", "of": {"face": "(2 1 0)", "termination": "As, with Rh at 0.23 Å beneath it as cut"}, "method": {"name": "r²SCAN on a slab", "program": "dft", "known_error": "In our r²SCAN tests on four faces of Fe and Ni, work functions were 0.25 to 1.0 eV too low, and Fe's mean surface energy matched measurement; other magnets' are untested."}, "notes": ["The slab was started in the crystal's magnetic order, and no other was tried at the face.", "The surface stress is rough: in our test on one face of a metal, it went from 0.8 to 1.9 N/m with the mesh and the thickness.", "The moments are sizes, for each element's outermost atoms, however deep those lie. Each is within a sphere whose radius is about 0.4 of its atom's shortest bond, so a change in that bond at the face changes the value by that alone.", "The cut breaks 18.1 Co–Rh (2.80 to 2.86 Å), 12.1 Co–As (2.30 to 2.35 Å), 12.1 Rh–As (2.61 to 2.64 Å), 3.0 Co–Co (2.65 Å) and 3.0 Rh–Rh (3.01 Å) bonds per nm², for the two new faces together.", "The slab is bare and stoichiometric. A learned potential (PET-OMat) chose its cut and starting positions, from which r²SCAN relaxed it. A reconstruction may have been missed, and no other thickness was tried.", "The remaining notes are on the crystal's structure and ground state.", "A real form can lie above another if it is made at high pressure or temperature. DFT can also misrank two forms, as r²SCAN puts rutile above anatase, and hcp Co above bcc.", "r²SCAN puts the magnetic metals Cr, Fe and Co too low in energy beside many of their compounds, so one that has been made can seem unstable, most of all where that element is among its competing phases.", "r²SCAN can give a metal moments that are too large, or that the real one lacks, and can choose the wrong order."], "caution": "The crystal's structure or ground state is in some doubt; see the notes after the results.", "values": {"surface_energy_J_per_m2": 1.13, "work_function_eV": 4.64, "tensile_surface_stress_averaged_over_directions_N_per_m": 2.2, "outer_atoms_move_out_from_slab_middle_A": {"As": -0.01}, "moment_within_spheres_of_topmost_atoms_μB": {"Co": 1.51}, "their_moment_within_spheres_in_the_crystal_μB": {"Co": 0.85}}, "structure": {"cell": {"a": 5.992, "b": 3.74, "c": 6.924}, "sites": [["Co", "4c", 0.1396, 0.25, 0.0605], ["Rh", "4c", 0.036, 0.25, 0.6674], ["As", "4c", 0.2634, 0.25, 0.3731]], "relaxed_in": "r²SCAN", "starting_structure": "a measured one from the Crystallography Open Database", "slab": {"atoms": 60, "thickness_A": 11.7, "surface_cell": {"a": 6.92, "b": 9.58, "gamma": 90.0}}}, "ground_state": {"method": "r²SCAN", "program": "dft", "energy_above_hull_meV_per_atom": 115, "magnetic_order": "ferromagnetic"}, "notes_on_the_results": {"notes": ["The remaining notes are on the crystal's structure and ground state.", "Another structure of this formula, one built by analogy with a form of NiRhAs, in space group P4/nmm, lies 6 meV per atom below the crystal."]}, "run_times": {"this_property": ["The learned potential PET-OMat, first guess at the structure, which DFT may not use (12 atoms): 16 s on 4 vCPUs (AMD EPYC).", "The learned potential PET-OMat, screening and relaxations of candidate slabs, 3 runs (at most 96 atoms): from 66 s (1 face) to 3.3 min (13 faces) on 16 vCPUs (AMD EPYC), summing to 5.7 min.", "r²SCAN relaxation in a fixed cell, 2 runs (spin-polarised, cell with vacuum): 72 s (24 atoms, 60 k-points, 6 steps) and 6.0 min (60 atoms, 24 k-points, 7 steps) on 16 vCPUs (AMD EPYC).", "r²SCAN relaxation in a fixed cell (24 atoms, 70 k-points, spin-polarised, cell with vacuum, 7 steps): 7.9 min on 4 vCPUs (Intel Xeon Platinum 8488C).", "r²SCAN single point, 4 runs (spin-polarised): from 37 s (12 atoms, 1,320 k-points) to 3.7 min (60 atoms, 48 k-points, cell with vacuum) on 16 vCPUs (AMD EPYC), summing to 6.5 min.", "r²SCAN single point, 2 runs (spin-polarised): 2.8 min (12 atoms, 1,344 k-points) and 10 min (24 atoms, 150 k-points, cell with vacuum) on 4 vCPUs (Intel Xeon).", "Together these used 6.6 vCPU-hours.", "These runs were for 3 cuts of its faces together."]}}